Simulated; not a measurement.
{"material": "amorphous Sb₂₇As₁₇Te₅₀Se₆", "nominal_atomic_percent": {"As": 17.0, "Sb": 27.0, "Se": 6.0, "Te": 50.0}, "how_its_cells_were_made": "A learned potential (a NEP) cooled 6 melts of about 100 atoms (starting temperature 1200 K) at 0.7 K/ps, under 0.3 GPa, and another, PET-MAD, annealed them. VASP, in r²SCAN+rVV10 without spin, then relaxed each glass's atoms and volume at 0 K. The melts were cooled under a load, which was chosen to bring six trial glasses near their measured densities. So fast a quench leaves more disorder than a real glass has, and the composition may really crystallise or unmix.", "cell": "Number 1 of 6. One cell's values scatter about the glass's.", "atoms_in_the_cell": {"As": 17, "Sb": 27, "Se": 6, "Te": 50}, "structure": {"method": "A learned potential's quench, last relaxed in r²SCAN+rVV10 by our DFT code.", "cubic_cell_side_angstrom": 15.007, "positions_angstrom": {"As": [[12.73, 8.49, 13.66], [12.3, 5.73, 4.97], [7.14, 10.95, 9.28], [9.58, 4.71, 6.36], [13.75, 7.31, 6.23], [7.36, 4.9, 11.13], [8.11, 7.18, 10.6], [10.15, 10.26, 3.8], [7.89, 4.91, 13.56], [13.17, 3.77, 6.18], [11.01, 2.7, 6.56], [5.95, 8.19, 11.39], [14.87, 1.56, 7.97], [10.53, 10.99, 0.55], [7.46, 7.28, 8.2], [11.46, 9.14, 1.95], [6.34, 12.27, 3.14]], "Sb": [[1.93, 0.37, 9.39], [11.56, 3.72, 14.68], [14.59, 1.38, 14.95], [3.2, 8.62, 2.33], [11.24, 11.85, 7.99], [9.22, 3.36, 9.95], [1.99, 0.46, 3.47], [11.93, 14.18, 2.85], [13.54, 5.45, 8.28], [5.67, 5.27, 8.2], [14.92, 11.49, 9.08], [3.85, 6.01, 14.14], [5.71, 12.51, 13.98], [3.13, 12.28, 5.58], [3.36, 0.71, 13.99], [4.37, 3.41, 11.0], [8.48, 13.51, 10.29], [8.02, 0.86, 4.58], [0.22, 10.98, 3.56], [1.17, 8.26, 12.58], [11.34, 0.68, 8.86], [1.04, 6.11, 5.65], [7.93, 1.21, 13.55], [1.82, 12.2, 12.48], [6.53, 8.67, 3.86], [1.22, 4.53, 3.02], [5.58, 14.83, 7.49]], "Se": [[6.4, 10.93, 5.19], [13.28, 14.73, 7.41], [13.03, 9.87, 9.69], [1.84, 2.71, 4.79], [1.16, 14.06, 5.55], [6.99, 10.43, 11.65]], "Te": [[0.4, 6.24, 14.59], [13.31, 7.49, 11.23], [10.34, 6.2, 13.96], [1.12, 10.23, 6.23], [6.07, 2.48, 3.26], [14.03, 4.85, 12.63], [14.19, 1.02, 2.73], [4.97, 5.65, 5.52], [5.01, 14.58, 4.71], [4.3, 13.81, 11.8], [1.78, 2.29, 11.51], [9.77, 7.0, 1.89], [1.14, 13.96, 14.9], [3.21, 7.92, 5.83], [5.3, 3.21, 13.75], [9.44, 9.76, 8.7], [11.21, 13.57, 10.91], [9.24, 2.53, 1.11], [0.4, 8.3, 2.58], [14.7, 10.31, 13.88], [7.2, 10.16, 1.57], [3.79, 1.99, 7.85], [8.58, 13.67, 2.82], [7.27, 1.14, 10.59], [9.21, 7.9, 4.68], [8.38, 13.29, 13.45], [1.39, 4.83, 8.12], [2.12, 10.19, 10.23], [5.43, 8.97, 8.51], [12.92, 12.01, 1.2], [10.59, 2.14, 12.48], [2.66, 11.88, 2.48], [9.2, 13.78, 7.36], [10.75, 10.11, 13.11], [13.27, 5.03, 2.64], [3.48, 6.13, 11.11], [4.05, 5.91, 2.17], [3.46, 8.95, 14.34], [6.57, 7.2, 13.98], [10.41, 5.94, 8.51], [7.57, 3.26, 7.4], [10.45, 2.29, 3.97], [5.46, 14.74, 0.73], [11.27, 0.2, 0.33], [14.83, 13.63, 11.18], [12.14, 10.79, 5.4], [1.96, 2.81, 0.64], [13.44, 2.4, 10.01], [7.44, 4.62, 2.1], [4.01, 12.67, 8.36]]}}, "density": {"method": "The volume that VASP's r²SCAN+rVV10 gave after the learned potential's quench.", "known_error": "It was about 4% under the measured density in 32 chalcogenide glasses and films.", "g_per_cm3": 5.61}, "thermal_conductivity": {"method": "Calculated by the harmonic theory of Allen and Feldman, in r²SCAN+rVV10 without spin, by our plane-wave PAW DFT code. That relaxed the cell's atoms again at its volume, to 0.003 eV/Å, and found its force constants by perturbation theory, at 300 eV and Γ. They were interpolated to 4×4×4 wavevectors, with the long-ranged forces of the Born charges. A mode's diffusivity sums its couplings to the others by the heat flux, and we gave that sum's delta function a Gaussian's standard deviation of 0.29 meV, which is four spacings of the lower half of the modes. The modes have Bose–Einstein statistics, and the structure is frozen at every temperature. Anharmonicity, the long free paths of sound waves, any electrons' heat and a film's interfaces are left out.", "known_error": "It usually reads low, and it failed its check on changes. For about 35 chalcogenide glasses and films at room temperature, it gave a median of about 0.75 of the measured value, and 0.6 to 1.15 for eight in ten. Most bulk selenides read about 0.7, as did Ge₂Sb₂Te₅, the best-measured film, while one laboratory's films and two Te-rich glasses mostly read high. It followed the changes among bulk Ge–Ga–Se glasses, but among like tellurides it did worse than assuming none. Other temperatures are unchecked, and many such glasses soften or crystallise below 600 K.", "at_300_k_w_per_m_k": 0.156, "along_x_y_and_z_at_300_k_w_per_m_k": [0.15, 0.174, 0.145], "by_temperature_w_per_m_k": {"100 K": 0.146, "150 K": 0.152, "200 K": 0.155, "250 K": 0.156, "300 K": 0.156, "400 K": 0.157, "500 K": 0.157, "600 K": 0.157}}, "dielectric_response": {"method": "Perturbation theory in r²SCAN+rVV10 by our DFT code, on one shifted k-point, with the ions' part from the harmonic modes at Γ. One soft mode can dominate that part in a cell.", "known_error": "These weren't checked against measurements, and defect levels in a quenched cell's gap can inflate them. In 99 chalcogenide cells the electronic constant was a median 6% above that of a method in VASP, and the static one 9%. In this cell, the program warned that the k-points may be too few for this response.", "electronic_dielectric_constant": 19.3, "static_dielectric_constant": 51.3, "mean_born_charges_e": {"As": 0.97, "Sb": 3.49, "Se": -2.04, "Te": -1.97}}, "run_times": ["r²SCAN+rVV10 relaxation, perturbation theory with a field and Allen–Feldman sums in our DFT code (100 atoms): 3,586 s on 16 vCPUs (AMD EPYC)."]}